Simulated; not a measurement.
{"formula": "Cs4GeTe6", "space_group": "P2_1/c", "property": "spin–orbit splittings at the band edges", "method": {"name": "r²SCAN with spin–orbit coupling", "program": "dft", "known_error": "In our tests on 11 semiconductors with no atom heavier than tellurium, r²SCAN's split-off energies were typically 5% under the measured ones (in Carrier and Wei, arXiv:cond-mat/0403409), while its gaps are usually too narrow, and its spin splittings have had only one test against measurement (Sakano et al., arXiv:1205.3005)."}, "notes": ["The bands, and so the gap, were made self-consistent with spin–orbit coupling, with no atom moved.", "The crystal has an inversion, which with time reversal keeps every level twofold, so no band's spins are split.", "Coordinates of k are in the reciprocal axes of the conventional cell.", "The remaining notes are on the crystal's structure and ground state.", "The gap in r²SCAN+rVV10 is typically 20 to 30% too narrow, by our tests."], "structure": {"cell": {"a": 7.861, "b": 13.988, "c": 17.822, "beta": 103.4}, "sites": [["Cs", "4e", 0.0183, 0.182, 0.3698], ["Cs", "4e", 0.1861, 0.6032, 0.4966], ["Cs", "4e", 0.3476, 0.0552, 0.7992], ["Cs", "4e", 0.4096, 0.5832, 0.9046], ["Ge", "4e", 0.2597, 0.1495, 0.1527], ["Te", "4e", 0.0224, 0.2217, 0.6648], ["Te", "4e", 0.0824, 0.0682, 0.5737], ["Te", "4e", 0.1433, 0.5048, 0.699], ["Te", "4e", 0.3414, 0.1595, 0.0216], ["Te", "4e", 0.4402, 0.7065, 0.2608], ["Te", "4e", 0.4887, 0.7052, 0.1123]], "relaxed_in": "r²SCAN+rVV10", "starting_structure": "a calculated one from the Materials Project"}, "values": {"r²SCAN_gap_without_the_coupling_eV": 1.25, "r²SCAN_gap_with_the_coupling_eV": 1.19, "valence_top_at": "near k = (0, 0.33, 0)", "conduction_bottom_at": "near k = (0.06, 0, −0.37)", "valence_spin_splitting_meV": 0, "valence_spin_splitting_coefficient_α_eV_Å": 0, "conduction_spin_splitting_meV": 0, "conduction_spin_splitting_coefficient_α_eV_Å": 0}, "ground_state": {"method": "r²SCAN+rVV10", "program": "dft", "energy_above_hull_meV_per_atom": 0, "magnetic_order": "none"}, "notes_on_the_results": {"notes": ["Without the coupling, neither edge is a threefold level that lies clear of the other bands, so no split-off energy is given."]}, "run_times": {"this_property": ["r²SCAN single point, 2 runs (44 atoms): 17 s (6 k-points) and 46 s (24 k-points) on 16 vCPUs (Intel Xeon).", "r²SCAN single point with band energies, 4 runs (44 atoms, 6 k-points): from 36 s (bands at 30 k-points) to 2.4 min (bands at 49 k-points) on 16 vCPUs, summing to 4.5 min.", "r²SCAN+SOC single point with band energies (44 atoms, 6 k-points, with a search for the band edges over many further k-points): 2.2 min on 16 vCPUs (Intel Xeon).", "Together these used 2.1 vCPU-hours."]}}